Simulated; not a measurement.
{"formula": "Sr3LaPd8", "space_group": "R3m", "property": "Bader charges", "method": {"name": "r²SCAN, with Bader's analysis of the density", "program": "our DFT code", "known_error": "In our tests on over 100 crystals, our DFT code's and VASP's mean charges of an element differed by 0.01 e in the median, and by about 0.3 e at most, in perchlorates, where our DFT code's match a calculation with all the electrons."}, "notes": ["A Bader charge is not an oxidation state: in a salt it's usually smaller, and in an alloy it also counts how the atoms share the space.", "Our own script averages the atoms' charges, and gives any maximum of the density on a bond between two like atoms of a non-metal or metalloid to those atoms.", "Electrons between the atoms, as in an electride, count as an atom's unless the density has a maximum there."], "values": {"mean_charges_e": {"Sr": 1.31, "La": 1.47, "Pd": -0.68}, "mean_basin_volumes_Å3": {"Sr": 17.6, "La": 21.6, "Pd": 20.9}}, "structure": {"cell": {"a": 5.549, "c": 27.211}, "sites": [["Sr", "3a", 0, 0, 0], ["Sr", "3a", 0, 0, 0.1236], ["Sr", "3a", 0, 0, 0.4961], ["La", "3a", 0, 0, 0.6226], ["Pd", "3a", 0, 0, 0.3105], ["Pd", "3a", 0, 0, 0.8105], ["Pd", "9b", 0.1658, 0.8342, 0.895], ["Pd", "9b", 0.1676, 0.8324, 0.3927]], "relaxed_in": "r²SCAN", "starting_structure": "a calculated one from the Alexandria database"}, "ground_state": {"method": "r²SCAN", "program": "our DFT code", "energy_above_hull_meV_per_atom": 13, "magnetic_order": "none"}, "run_times": {"this_property": ["Our DFT code, r²SCAN single point with Bader charges (12 atoms, 392 k-points): 61 s on 4 vCPUs (AMD EPYC)."]}}